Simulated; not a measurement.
{"formula": "Sc3B5O12", "space_group": "Pmna", "property": "relaxed structure and formation energy", "method": {"name": "r²SCAN", "program": "dft", "known_error": "On oxides and halides in our tests, it missed measured formation enthalpies by 0.07 eV per atom and volumes by 1% on average. Its competing phases and elements may have used any of our builds. Put on one zero, their energies agreed within 0.13 meV per atom in nine of ten, but about one magnetic run in fifty ended in another state."}, "notes": ["A learned potential took the relaxation's first steps, and DFT finished it. No distortion of lower symmetry was looked for, except any that an order of spins or orbitals brings, so the crystal may be unstable against one.", "The hull is built from a list of measured and predicted phases of these elements, in the same method. Most of those were relaxed by a learned potential and then loosely by DFT, which in a few left the potential's cell as it was.", "In our tests the cohesive energies of 22 transition metals missed by 0.4 eV per atom on average, and a compound carries its elements' errors in proportion.", "A label such as Sc1 counts that element's sites, in the structure's order.", "The formation energy is relative to hcp Sc (ferromagnetic in r²SCAN, unlike the real metal; the moments lower that metal by about 40 meV per Sc atom), α-rhombohedral B and O₂ molecules.", "Our list of phases has no other structure of this formula, so none was compared.", "The gap in r²SCAN is typically 20 to 30% too narrow, by our tests."], "structure": {"cell": {"a": 12.436, "b": 4.433, "c": 12.22}, "sites": [["Sc", "4e", 0.1299, 0, 0], ["Sc", "8i", 0.1358, 0.0135, 0.3047], ["B", "4f", 0.3375, 0.5, 0], ["B", "4h", 0, 0.4613, 0.369], ["B", "4h", 0, 0.4677, 0.1456], ["B", "8i", 0.2022, 0.4572, 0.8502], ["O", "4g", 0.25, 0.6794, 0.25], ["O", "4h", 0, 0.2247, 0.6451], ["O", "4h", 0, 0.2385, 0.0639], ["O", "4h", 0, 0.3002, 0.2573], ["O", "8i", 0.0944, 0.3283, 0.8579], ["O", "8i", 0.0967, 0.3347, 0.4219], ["O", "8i", 0.2038, 0.2213, 0.1531], ["O", "8i", 0.2332, 0.2963, 0.5625]], "relaxed_in": "r²SCAN", "before_relaxation": {"source": "a calculated one from the Materials Project", "space_group": "Pmna", "cell": {"a": 12.462, "b": 4.44, "c": 12.228}, "sites": [["Sc", "4e", 0.1301, 0, 0], ["Sc", "8i", 0.1358, 0.0123, 0.3046], ["B", "4f", 0.3377, 0.5, 0], ["B", "4h", 0, 0.4606, 0.3691], ["B", "4h", 0, 0.4678, 0.1456], ["B", "8i", 0.2022, 0.4576, 0.8502], ["O", "4g", 0.25, 0.678, 0.25], ["O", "4h", 0, 0.2253, 0.6451], ["O", "4h", 0, 0.2391, 0.0639], ["O", "4h", 0, 0.3, 0.2573], ["O", "8i", 0.0945, 0.3283, 0.8578], ["O", "8i", 0.0967, 0.3348, 0.4219], ["O", "8i", 0.2036, 0.2208, 0.153], ["O", "8i", 0.2331, 0.2966, 0.5626]]}}, "values": {"formation_energy_eV_per_atom": -3.104, "energy_above_hull_meV_per_atom": 0, "cohesive_energy_eV_per_atom": 6.96, "band_gap_eV": 4.58, "gap_is_direct": false, "least_direct_gap_eV": 4.66, "density_g_per_cm3": 3.76, "volume_Å3_per_atom": 8.42, "magnetic_order": "none", "dimensions_of_bonding": 3, "is_polar": false, "nearest_neighbours_Å": {"B–O": 1.4, "Sc–O": 2.08}, "neighbours": {"Sc1 and Sc2": "8 O at 2.08 to 2.55 Å", "B1, B2, B3 and B4": "4 O at 1.40 to 1.55 Å", "O1 and O4": "2 B at 1.49 to 1.55 Å (124 to 132° apart) and 2 Sc at 2.16 to 2.19 Å", "O2 and O3": "1 B at 1.40 to 1.42 Å and 2 Sc at 2.08 Å", "O5 and O8": "2 B at 1.46 to 1.51 Å (113 to 119° apart) and 2 Sc at 2.28 to 2.55 Å", "O6": "2 B at 1.46 and 1.48 Å (124° apart) and 1 Sc at 2.08 Å", "O7": "1 B at 1.43 Å and 3 Sc (1 at 2.23, 1 at 2.26 and 1 at 2.30 Å)"}, "shortest_distances_of_other_pairs_Å": {"Sc–B": 2.72, "Sc–Sc": 3.14}, "lowest_mixture_of_other_formulas": [{"formula": "ScBO3", "space_group": "R-3c", "share_of_atoms": 0.75, "formation_energy_eV_per_atom": -3.273, "structure_is_from": "the Materials Project"}, {"formula": "B2O3", "space_group": "P3_121", "share_of_atoms": 0.25, "formation_energy_eV_per_atom": -2.544, "structure_is_from": "the Materials Project"}], "energy_above_that_mixture_meV_per_atom": -14}, "notes_on_the_results": {"notes": ["Through its 8 O, Sc1 shares edges with 5 Sc and 2 B, and corners with 8 B. Through its 8 O, Sc2 shares a face with 1 Sc, edges with 3 Sc and 3 B, and corners with 7 B. Through its 4 O, each B shares edges with 0 to 3 Sc, and corners with 2 to 8 Sc and 3 to 4 B (B–O–B 113 to 132°).", "The relaxed crystal is itself among the listed phases, one from the Materials Project, and the Materials Project or the COD lists a sample in its space group.", "No moments survive from a start with parallel spins.", "The band gap is indirect, from the zone-boundary point k = (0, 0.5, 0) to Γ. The least direct gap lies at Γ. Here k is in the reciprocal axes of the conventional cell."]}, "run_times": {"relaxation_and_ground_state": ["The learned potential PET-MAD, first guess at the structure, which DFT may not use (80 atoms): 16 s on 4 vCPUs (Intel Xeon).", "r²SCAN single point, 2 runs (80 atoms): 24 s (20 k-points, spin-polarised) and 24 s (81 k-points) on 16 vCPUs (AMD EPYC).", "r²SCAN relaxation (80 atoms, 20 k-points, 5 steps): 22 s on 16 vCPUs (AMD EPYC).", "r²SCAN single point with band energies, 2 runs (80 atoms, 20 k-points): 26 s (bands at 15 k-points) and 42 s (bands at 55 k-points) on 16 vCPUs (AMD EPYC).", "Together these used 38 vCPU-minutes."]}}